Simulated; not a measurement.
{"subject": "A step of wet etching: the Si–Ge bond of Si(GeH₃)(OH)₂–GeH₃, attacked in water by OH⁻, with 6 further water molecules", "context": "The cluster is a free molecule that stands for one site of SiGe, with no lattice to hold it. The etchant is met in TMAH, KOH and ammonia baths. Clusters and etchants are crossed systematically, so this needn't be a workable etch, and one step's rate isn't a film's etch rate.", "cluster_smiles": "O[Si:1](O)([GeH3])[GeH3:2]", "etchant_smiles": "[OH-:3]", "numbered_atoms": "1 is the centre, 2 leaves it, and 3 or an atom like it attacks. Protons on N, O, S and halogens are free to move, so the names are of the starting forms.", "total_charge": -1, "method": {"search": "A learned potential (OrbMol-v2), with a correction for the solvent that we fitted to DFT, searched at random for the complexes, intermediates and saddles, with protons passing directly or by way of the other molecules. It kept only paths on which the named etchant breaks the named bond, though a water may bind the centre too, and which leave the cluster's other bonds whole. So an attack by another of the molecules, on another bond or on a capping group may be faster. Most of that search ran on a quicker network that we taught to copy the potential, which then refined the lowest. All structures are closed shells, so no path by way of radicals, or of the solid's own electrons and holes, was searched.", "structures_and_vibrations": "B3LYP-D4 in PySCF, in a C-PCM continuum of water with SMD's radii (but at least 2 Å for metals), then converged the lowest candidates, followed each saddle downhill to both its ends by relaxations in short steps, and gave the vibrations, by differences of its forces. Its basis is def2-SVP on H to F, and def2-TZVP on heavier atoms without the main groups' f functions, with diffuse functions on N, chalcogens and halogens. Every structure, vibration and energy here is from DFT or beyond. ", "energies": "Final energies are single points by PySCF, in the def2-TZVPD basis with density fitting, in SMD's continuum of water at 25 °C, with SMD18's radii for Br and I and at least 2 Å for each metal. Elements past Kr have def2's scalar-relativistic core potentials, and there is no other relativity, no spin–orbit coupling and no counterpoise correction. The second continuum is C-PCM, with 1.2 times the van der Waals radii (1.32 Å for H, and at least 2.4 Å for metals) and no surface tensions. The values in a vacuum are on the same structures. There most ions with two or more negative charges don't bind their last electrons, which only the basis holds in. CCSD(T) is a composite estimate of its basis limit in a vacuum, with ωB97M-V's solvation energy added: Hartree–Fock in quadruple zeta, MP2's correlation extrapolated from triple and quadruple zeta (both by PySCF), and Psi4's DLPNO-CCSD(T) less its local MP2 in triple zeta, with its normal cut-offs, but for a tight one on pairs and looser ones on triples. The bases are jun-cc-pV(n+d)Z for H, B to F and Al to Cl, cc-pwCVnZ for the d block, and aug-cc-pwCVnZ less its highest diffuse shell for the heavier p block, with core potentials from Cu on. The d block's outer cores and the heavier p block's d shells are correlated, and other cores are frozen. On 14 small reactions of ours, the local approximation was 0.014 eV (0.6% of their mean size) from canonical CCSD(T) on average, and at most 0.04 eV (3%), and bound every complex a little too weakly.", "charges_and_bond_orders": "Charges, Wiberg's bond orders (both in intrinsic atomic orbitals) and frontier levels are ωB97M-V's in SMD. Atoms are numbered by their lines in that point's own structure, and angles are in degrees.", "free_energies": "A free energy adds to each method's energy the zero-point and thermal terms of a rigid rotor and harmonic oscillator, with Grimme's free-rotor entropy for soft modes, at 1 mol/L. Each state is the lowest arrangement that was found for it, with no symmetry number or entropy of conformers, so values are for one bond. Changes of conformer and of hydrogen bonds, the moves of protons away from an intermediate's centre or within the reactants' and products' complexes, and a metal's uptake of water are all taken to be fast.", "barriers_and_rates": "The barrier is the largest rise in free energy along the path, from the separate reactants, their complex, or any intermediate that is reached before that rise's top. B3LYP-D4, with estimated thermal terms, judges which minima off the path are so reached. But where such a minimum seemed deep enough to raise the barrier, and its way in lay within about 30 kJ/mol of that top, ωB97M-V at 25 °C settles it for all methods. Every method's barrier is along the path that is lowest by ωB97M-V, which needn't be its own lowest. Rates are Eyring's, with no tunnelling or recrossing. The continuum is that of pure water at 25 °C at every temperature, which is a rough stand-in for a hot or concentrated bath, and its own entropy is counted in the energy. Bringing molecules together costs a gas's entropy here, so a barrier from the separate reactants probably grows too fast with temperature, by roughly 15 kJ/mol in 100 K, and these rates give no reliable activation energy."}, "known_errors": "These calculations missed their check against measurements, in every method. On 31 measured rates of molecules in water, ωB97M-V's barriers are 13 kJ/mol (17%) off on average, which is over a hundredfold in rate. It orders 49 of 53 clearly different pairs of molecules' rates rightly, but its differences are about as far off as the measured ones are large. Against 19 etch rates of Si, Ge and their compounds, each taken as one site's barrier, it's 27 kJ/mol (30%) off, and orders only 16 of 21 clear pairs rightly, so it doesn't predict selectivities. Its 22 activation energies are 30 kJ/mol (51%) too low on average. No molecule tested an oxidation, fluoride's attack on Si, or any bond of Si or Ge but Si–O, and nothing tested HfO₂, ZrO₂, a low-k film or any III–V compound but AlN. For bonds of Ge, ωB97M-V rightly makes SiGe slower than Si in TMAH, but with a barrier 40 kJ/mol (46%) too high. That of Ge in H₂O₂ is 57 (83%) too high, which wrongly makes it slower than Si there, though it really etches far faster. Water's own path also runs in such a bath, so a barrier above water's doesn't mean that this etchant slows the step. In our own tests, three new searches in place of the one, with an earlier and less thorough way of following them up, moved 102 barriers by 4 kJ/mol (6%) on average, 13 of them by over 10, and by at most 26. Converging and vibrating the structures again in a triple-zeta basis on every atom moved 21 smaller cases' barriers by 1.2 kJ/mol (1.4%) on average, and by at most 4. The forces leave out the grid's response. Adding it, on a finer grid, moved 34 structures' free energies by 0.3 kJ/mol on average (0.4% of a typical barrier), and by at most 3.", "separate_reactants": {"about": "The zero of every level is the cluster alone at 1 mol/L, and the etchant together with its waters at 1 mol/L, each in the continuum. The etchant's waters are arranged as in a further search, for forms with fewer hydrogen bonds, whose softer vibrations lower the free energy. ", "cluster": {"centre": "Si2", "centre's_charge": 1.14, "centre's_neighbours": [{"atoms": "Si2–Ge5", "group": "GeH₃, which leaves", "length_ang": 2.399, "bond_order": 0.91, "charge": 0.15}, {"atoms": "Si2–O1", "group": "OH", "length_ang": 1.664, "bond_order": 0.75, "charge": -0.91, "hydrogen_bonds_accepted": 0, "angle_from_the_leaving_atom": 110}, {"atoms": "Si2–O3", "group": "OH", "length_ang": 1.664, "bond_order": 0.75, "charge": -0.91, "hydrogen_bonds_accepted": 0, "angle_from_the_leaving_atom": 110}, {"atoms": "Si2–Ge4", "group": "GeH₃", "length_ang": 2.386, "bond_order": 0.94, "charge": 0.19, "angle_from_the_leaving_atom": 115}], "highest_filled_eV": -9.09, "lowest_empty_eV": 0.843}, "etchant_with_its_waters": {"molecules": "OH⁻ + 6 H₂O", "highest_filled_eV": -10.06}}, "mechanism": "associative: the centre takes a new group, and the bond breaks afterwards", "lowest_path_found": [{"point": "the reactants' complex", "molecules": "Ge₂SiH₇O₂⁻ + 7 H₂O", "free_energy_at_25_C_kJ_per_mol": {"ωB97M-V": -17.6, "PBE0-D3(BJ)": -23.1, "r²SCAN-D4": -26.3, "LC-ωPBE-D3(BJ)": -11.6, "ωB97M-V in C-PCM": -26.9}, "energy_without_thermal_terms_by_ωB97M-V_kJ_per_mol": -101.0, "centre": "Si2", "centre's_charge": 1.14, "centre's_neighbours": [{"atoms": "Si2–Ge5", "group": "GeH₃, which leaves", "length_ang": 2.408, "bond_order": 0.88, "charge": 0.12}, {"atoms": "Si2–O1", "group": "OH", "length_ang": 1.674, "bond_order": 0.72, "charge": -0.9, "hydrogen_bonds_accepted": 1, "angle_from_the_leaving_atom": 108}, {"atoms": "Si2–O3", "group": "O", "length_ang": 1.61, "bond_order": 0.91, "charge": -1.02, "hydrogen_bonds_accepted": 3, "angle_from_the_leaving_atom": 109}, {"atoms": "Si2–Ge4", "group": "GeH₃", "length_ang": 2.401, "bond_order": 0.9, "charge": 0.14, "angle_from_the_leaving_atom": 111}]}, {"point": "saddle 1", "what": "Between the two ends of its descents, Si2–O7 forms and H22 moves from O7 to O6.", "unstable_mode_per_cm": "298i", "that_mode_mostly_changes": ["O7–H22", "O6–H22"], "free_energy_at_25_C_kJ_per_mol": {"ωB97M-V": 40.0, "PBE0-D3(BJ)": 39.7, "r²SCAN-D4": 33.2, "LC-ωPBE-D3(BJ)": 45.1, "ωB97M-V in C-PCM": 33.7}, "energy_without_thermal_terms_by_ωB97M-V_kJ_per_mol": -31.1, "centre": "Si2", "centre's_charge": 1.15, "centre's_neighbours": [{"atoms": "Si2–Ge5", "group": "GeH₃, which leaves", "length_ang": 2.393, "bond_order": 0.91, "charge": 0.16}, {"atoms": "Si2–O1", "group": "OH", "length_ang": 1.659, "bond_order": 0.74, "charge": -0.89, "hydrogen_bonds_accepted": 1, "angle_from_the_leaving_atom": 113}, {"atoms": "Si2–O3", "group": "OH", "length_ang": 1.687, "bond_order": 0.7, "charge": -0.92, "hydrogen_bonds_accepted": 0, "angle_from_the_leaving_atom": 106}, {"atoms": "Si2–Ge4", "group": "GeH₃", "length_ang": 2.391, "bond_order": 0.92, "charge": 0.17, "angle_from_the_leaving_atom": 117}, {"atoms": "Si2–O7", "group": "OH", "length_ang": 2.743, "bond_order": 0.1, "charge": -0.88, "hydrogen_bonds_accepted": 2, "angle_from_the_leaving_atom": 74}], "other_changing_bonds": [{"atoms": "O6–H22", "length_ang": 1.128, "bond_order": 0.52}, {"atoms": "O7–H22", "length_ang": 1.317, "bond_order": 0.35}]}, {"point": "intermediate 1", "what": "an adduct", "molecules": "Ge₂SiH₉O₃⁻ + 6 H₂O", "free_energy_at_25_C_kJ_per_mol": {"ωB97M-V": 5.9, "PBE0-D3(BJ)": 10.3, "r²SCAN-D4": 3.4, "LC-ωPBE-D3(BJ)": 23.4, "ωB97M-V in C-PCM": -7.8}, "energy_without_thermal_terms_by_ωB97M-V_kJ_per_mol": -87.8, "centre": "Si2", "centre's_charge": 1.3, "centre's_neighbours": [{"atoms": "Si2–Ge5", "group": "GeH₃, which leaves", "length_ang": 2.436, "bond_order": 0.83, "charge": 0.09}, {"atoms": "Si2–O1", "group": "OH", "length_ang": 1.712, "bond_order": 0.66, "charge": -0.88, "hydrogen_bonds_accepted": 1, "angle_from_the_leaving_atom": 121}, {"atoms": "Si2–O3", "group": "OH", "length_ang": 1.694, "bond_order": 0.68, "charge": -0.88, "hydrogen_bonds_accepted": 1, "angle_from_the_leaving_atom": 121}, {"atoms": "Si2–Ge4", "group": "GeH₃", "length_ang": 2.546, "bond_order": 0.69, "charge": -0.03, "angle_from_the_leaving_atom": 90}, {"atoms": "Si2–O6", "group": "OH", "length_ang": 1.781, "bond_order": 0.54, "charge": -0.9, "hydrogen_bonds_accepted": 1, "angle_from_the_leaving_atom": 91}]}, {"point": "saddle 2", "what": "Between the two ends of its descents, Si2–Ge5 breaks.", "unstable_mode_per_cm": "56i", "that_mode_mostly_changes": ["Si2–Ge5"], "free_energy_at_25_C_kJ_per_mol": {"ωB97M-V": 7.3, "PBE0-D3(BJ)": 12.6, "r²SCAN-D4": 6.5, "LC-ωPBE-D3(BJ)": 28.8, "ωB97M-V in C-PCM": -2.9}, "energy_without_thermal_terms_by_ωB97M-V_kJ_per_mol": -76.7, "centre": "Si2", "centre's_charge": 1.41, "centre's_neighbours": [{"atoms": "Si2–Ge5", "group": "GeH₃, which leaves", "length_ang": 2.851, "bond_order": 0.45, "charge": -0.21}, {"atoms": "Si2–O1", "group": "OH", "length_ang": 1.714, "bond_order": 0.61, "charge": -0.91, "hydrogen_bonds_accepted": 1, "angle_from_the_leaving_atom": 174}, {"atoms": "Si2–O3", "group": "OH", "length_ang": 1.677, "bond_order": 0.72, "charge": -0.9, "hydrogen_bonds_accepted": 0, "angle_from_the_leaving_atom": 80}, {"atoms": "Si2–Ge4", "group": "GeH₃", "length_ang": 2.392, "bond_order": 0.88, "charge": 0.12, "angle_from_the_leaving_atom": 85}, {"atoms": "Si2–O6", "group": "OH", "length_ang": 1.699, "bond_order": 0.65, "charge": -0.85, "hydrogen_bonds_accepted": 2, "angle_from_the_leaving_atom": 87}]}, {"point": "intermediate 2", "what": "an intermediate with the bond broken and a new group on the centre", "molecules": "GeSiH₆O₃ + GeH₃⁻ + 6 H₂O", "free_energy_at_25_C_kJ_per_mol": {"ωB97M-V": -34.0, "PBE0-D3(BJ)": -27.7, "r²SCAN-D4": -36.0, "LC-ωPBE-D3(BJ)": -7.9, "ωB97M-V in C-PCM": -47.6}, "energy_without_thermal_terms_by_ωB97M-V_kJ_per_mol": -118.0, "centre": "Si2", "centre's_charge": 1.55, "centre's_neighbours": [{"atoms": "Si2–Ge5", "group": "GeH₃, which leaves", "length_ang": 4.254, "bond_order": 0, "charge": -0.39}, {"atoms": "Si2–O1", "group": "OH", "length_ang": 1.649, "bond_order": 0.74, "charge": -0.91, "hydrogen_bonds_accepted": 1, "angle_from_the_leaving_atom": 144}, {"atoms": "Si2–O3", "group": "OH", "length_ang": 1.638, "bond_order": 0.79, "charge": -0.93, "hydrogen_bonds_accepted": 0, "angle_from_the_leaving_atom": 105}, {"atoms": "Si2–Ge4", "group": "GeH₃", "length_ang": 2.382, "bond_order": 0.9, "charge": 0.14, "angle_from_the_leaving_atom": 72}, {"atoms": "Si2–O6", "group": "OH", "length_ang": 1.659, "bond_order": 0.71, "charge": -0.88, "hydrogen_bonds_accepted": 2, "angle_from_the_leaving_atom": 45}]}, {"point": "saddle 3", "what": "Between the two ends of its descents, H29 moves from O6 to Ge5.", "unstable_mode_per_cm": "1358i", "that_mode_mostly_changes": ["O6–H29", "Ge5–H29"], "free_energy_at_25_C_kJ_per_mol": {"ωB97M-V": -22.7, "PBE0-D3(BJ)": -21.8, "r²SCAN-D4": -36.7, "LC-ωPBE-D3(BJ)": -4.1, "ωB97M-V in C-PCM": -38.4}, "energy_without_thermal_terms_by_ωB97M-V_kJ_per_mol": -96.2, "centre": "Si2", "centre's_charge": 1.54, "centre's_neighbours": [{"atoms": "Si2–Ge5", "group": "GeH₃, which leaves", "length_ang": 4.156, "bond_order": 0, "charge": -0.12}, {"atoms": "Si2–O1", "group": "OH", "length_ang": 1.663, "bond_order": 0.71, "charge": -0.91, "hydrogen_bonds_accepted": 1, "angle_from_the_leaving_atom": 137}, {"atoms": "Si2–O3", "group": "OH", "length_ang": 1.648, "bond_order": 0.77, "charge": -0.93, "hydrogen_bonds_accepted": 0, "angle_from_the_leaving_atom": 114}, {"atoms": "Si2–Ge4", "group": "GeH₃", "length_ang": 2.386, "bond_order": 0.88, "charge": 0.12, "angle_from_the_leaving_atom": 73}, {"atoms": "Si2–O6", "group": "OH", "length_ang": 1.626, "bond_order": 0.81, "charge": -0.96, "hydrogen_bonds_accepted": 2, "angle_from_the_leaving_atom": 40}], "other_changing_bonds": [{"atoms": "Ge5–H29", "length_ang": 1.838, "bond_order": 0.56}, {"atoms": "O6–H29", "length_ang": 1.259, "bond_order": 0.36}]}, {"point": "the products' complex", "molecules": "GeSiH₅O₃⁻ + GeH₄ + 6 H₂O", "free_energy_at_25_C_kJ_per_mol": {"ωB97M-V": -107.9, "PBE0-D3(BJ)": -94.5, "r²SCAN-D4": -107.8, "LC-ωPBE-D3(BJ)": -97.2, "ωB97M-V in C-PCM": -107.5}, "energy_without_thermal_terms_by_ωB97M-V_kJ_per_mol": -182.8, "centre": "Si2", "centre's_charge": 1.55, "centre's_neighbours": [{"atoms": "Si2–Ge5", "group": "GeH₄, which leaves", "length_ang": 4.599, "bond_order": 0, "charge": 0.38}, {"atoms": "Si2–O1", "group": "O", "length_ang": 1.603, "bond_order": 0.91, "charge": -1.03, "hydrogen_bonds_accepted": 3}, {"atoms": "Si2–O3", "group": "OH", "length_ang": 1.656, "bond_order": 0.75, "charge": -0.94, "hydrogen_bonds_accepted": 0}, {"atoms": "Si2–Ge4", "group": "GeH₃", "length_ang": 2.395, "bond_order": 0.85, "charge": 0.08}, {"atoms": "Si2–O12", "group": "OH", "length_ang": 1.662, "bond_order": 0.71, "charge": -0.95, "hydrogen_bonds_accepted": 0}]}], "barrier": {"at_25_C_kJ_per_mol": {"ωB97M-V": 57.6, "PBE0-D3(BJ)": 62.8, "r²SCAN-D4": 59.5, "LC-ωPBE-D3(BJ)": 56.6, "ωB97M-V in C-PCM": 60.6}, "range_over_the_methods_kJ_per_mol": 6.2, "that_range_as_percent_of_ωB97M-V's_barrier": 11, "by_ωB97M-V_it_runs": "from the reactants' complex to saddle 1", "its_parts_by_ωB97M-V_kJ_per_mol": {"energy_in_a_vacuum": 91.8, "the_continuum": -22.0, "zero_point_energy": -14.9, "thermal_enthalpy": -0.9, "minus_T_times_entropy": 3.4}, "the_same_rise_by_the_structures'_B3LYP-D4_kJ_per_mol": 68.4}, "rates": [{"celsius": 25, "barrier_by_ωB97M-V_kJ_per_mol": 57.6, "log10_of_the_rate_per_second_with_1_mol_per_L_of_etchant": {"ωB97M-V": 2.7, "PBE0-D3(BJ)": 1.8, "r²SCAN-D4": 2.4, "LC-ωPBE-D3(BJ)": 2.9, "ωB97M-V in C-PCM": 2.2}, "log10_of_the_dilute_rate_constant_from_the_separate_reactants_by_ωB97M-V_L_per_mol_s": 5.8}, {"celsius": 80, "barrier_by_ωB97M-V_kJ_per_mol": 58.1, "log10_of_the_rate_per_second_with_1_mol_per_L_of_etchant": {"ωB97M-V": 4.3, "PBE0-D3(BJ)": 3.5, "r²SCAN-D4": 4.0, "LC-ωPBE-D3(BJ)": 4.3, "ωB97M-V in C-PCM": 3.8}}], "net_reaction": {"about": "That bond's reaction with the neutral reagent, between separate molecules in the continuum with no explicit water, each at 1 mol/L but for water, which is pure. Against eight measured equilibria, ωB97M-V's net reactions are 28 kJ/mol (109%) too favourable for the four in which HF replaces a borate's OH, and 6 (47%) off on average for the rest.", "smiles": "O + O[Si](O)([GeH3])[GeH3] >> O[Si](O)(O)[GeH3] + [GeH4]", "free_energy_at_25_C_kJ_per_mol": {"ωB97M-V": -110.1, "PBE0-D3(BJ)": -94.5, "r²SCAN-D4": -108.8, "LC-ωPBE-D3(BJ)": -100.9, "CCSD(T)": -106.2, "ωB97M-V in C-PCM": -114.1}, "energy_without_thermal_terms_by_ωB97M-V_kJ_per_mol": -93.9}, "other_saddles_or_held_points": {"about": "These are the structures' own B3LYP-D4 energies, with no thermal terms, above the reactants' complex. None is on the paths above.", "list": [{"between": ["intermediate 2", "an intermediate with the bond broken and a new group on the centre"], "is_a_saddle": true, "energy_kJ_per_mol": 40.3, "changing_bonds_ang": ["O–H 1.39", "O–H 1.19", "O–H 1.23", "O–H 1.08"]}, {"between": ["an intermediate with the bond broken and a new group on the centre", "an intermediate with the bond broken and a new group on the centre"], "is_a_saddle": true, "energy_kJ_per_mol": 63.9, "changing_bonds_ang": ["O–H 1.21", "O–H 1.21"]}, {"between": ["intermediate 2", "an intermediate with the bond broken and a new group on the centre"], "is_a_saddle": true, "energy_kJ_per_mol": 68.5, "changing_bonds_ang": ["O–H 1.02", "O–H 1.22", "O–H 1.57", "O–H 1.20"]}, {"between": ["the reactants' complex", "an intermediate with the bond broken and a new group on the centre"], "is_a_saddle": true, "energy_kJ_per_mol": 85.1, "changing_bonds_ang": ["Si–Ge 2.98", "Si–O 1.86", "O–H 1.55", "O–H 1.03"]}, {"between": ["the reactants' complex", "an intermediate with the bond broken and a new group on the centre"], "is_a_saddle": true, "energy_kJ_per_mol": 86.0, "changing_bonds_ang": ["Si–Ge 2.97", "Si–O 1.86"]}]}, "starts_in_the_search": 8332, "series": ["Si–GeH₃, with OH or GeH₃ on the centre, in which what changes is the number of GeH₃ groups on the centre", "Si(GeH₃)–GeH₃, with H or OH on the centre, in which what changes is the number of OH groups on the centre", "Si(GeH₃)–GeH₃, with OH or F on the centre, in which what changes is the number of F groups on the centre", "M(OH)₂ with two M′H₃ groups, one of which leaves, in which what changes is the elements M and M′", "Si(GeH₃)(OH)₂–GeH₃ with each etchant"], "structures_ang": {"the separate cluster": ["O -1.335 -1.035 1.150", "Si -0.541 0.064 0.185", "O -1.574 1.255 -0.349", "Ge 1.015 1.164 1.622", "Ge 0.428 -1.064 -1.697", "H -1.884 -1.717 0.731", "H -2.167 1.060 -1.092", "H 0.290 1.842 2.804", "H 2.030 0.153 2.190", "H 1.793 2.245 0.845", "H 1.190 -0.071 -2.600", "H 1.421 -2.152 -1.238", "H -0.665 -1.744 -2.552"], "the reactants' complex": ["O 0.915 0.437 -1.560", "Si 1.491 -0.127 -0.093", "O 0.322 -0.329 0.996", "Ge 3.071 1.552 0.576", "Ge 2.589 -2.237 -0.469", "O -1.252 -0.921 -2.465", "O 0.929 -1.836 3.128", "O -2.892 1.299 -2.074", "O -1.676 -1.820 0.137", "O -0.666 2.753 -1.141", "O -3.453 0.313 0.488", "O -1.239 1.743 1.404", "H 0.168 -0.089 -1.961", "H -1.447 -1.403 -1.629", "H 3.781 1.165 1.896", "H 4.185 1.786 -0.472", "H 2.392 2.922 0.822", "H 3.142 -2.838 0.847", "H 1.618 -3.294 -1.055", "H 3.786 -2.149 -1.447", "H -0.894 -1.310 0.515", "H -1.878 -0.156 -2.438", "H 1.638 -2.417 2.813", "H -2.151 1.900 -1.830", "H -3.208 0.967 -1.201", "H 0.711 -1.267 2.337", "H -1.644 -2.703 0.535", "H -0.878 2.567 -0.198", "H -0.031 2.040 -1.368", "H -2.787 0.891 0.923", "H -2.974 -0.541 0.399", "H -1.061 2.142 2.268", "H -0.607 0.959 1.318"], "saddle 1": ["O 0.497 -1.041 1.129", "Si -0.634 -0.005 1.760", "O -1.426 -0.988 2.880", "Ge -2.495 0.534 0.359", "Ge 0.336 1.786 3.015", "O 0.791 0.537 -2.172", "O 0.351 1.754 -0.099", "O -0.873 -1.468 -2.747", "O -1.067 3.947 -0.378", "O 2.463 -3.406 -1.145", "O 2.586 -0.665 -0.546", "O -0.210 -3.092 -0.618", "H 1.253 -0.743 0.555", "H -0.901 -1.309 3.630", "H -2.177 0.639 -1.143", "H -3.105 1.888 0.792", "H -3.625 -0.518 0.513", "H 1.801 2.073 2.612", "H -0.456 3.100 2.839", "H 0.345 1.476 4.536", "H 1.008 1.166 -2.874", "H 0.568 1.132 -1.240", "H 1.229 2.011 0.214", "H -1.770 -1.131 -2.603", "H -0.278 -0.684 -2.563", "H -1.919 3.742 0.034", "H -0.524 3.099 -0.262", "H 2.586 -3.617 -2.082", "H 1.480 -3.389 -1.010", "H 2.650 -1.613 -0.802", "H 2.055 -0.242 -1.268", "H -0.040 -2.422 0.080", "H -0.497 -2.550 -1.394"], "intermediate 1": ["O 1.251 0.783 -1.559", "Si 1.408 -0.528 -0.468", "O 0.328 -0.615 0.835", "Ge 2.866 1.004 0.949", "Ge 3.258 -2.100 -0.656", "O 0.358 -1.589 -1.440", "O -2.264 -1.097 -1.875", "O -2.855 1.503 -1.074", "O -2.225 -1.839 0.735", "O -0.422 2.783 -0.524", "O -3.282 0.611 1.576", "O -0.714 1.590 2.003", "H 0.751 0.546 -2.357", "H 0.786 -1.961 -2.224", "H 3.524 0.323 2.202", "H 4.129 1.571 0.209", "H 2.262 2.308 1.582", "H 3.230 -3.053 -1.886", "H 4.656 -1.423 -0.679", "H 3.293 -3.038 0.583", "H -0.469 -1.180 0.728", "H -1.281 -1.211 -1.810", "H -2.433 -0.146 -1.675", "H -2.007 1.993 -0.956", "H -3.100 1.238 -0.158", "H -2.369 -1.701 -0.238", "H -2.463 -2.760 0.916", "H -0.475 2.529 0.423", "H 0.223 2.143 -0.901", "H -2.441 1.020 1.878", "H -3.024 -0.318 1.386", "H -0.245 1.834 2.814", "H -0.254 0.780 1.656"], "saddle 2": ["O 0.011 0.399 -1.594", "Si -1.455 0.118 -0.750", "O -2.131 -0.798 -1.982", "Ge -2.097 2.387 -0.350", "Ge -3.967 -0.533 0.433", "O -0.729 -0.685 0.559", "O 0.860 1.092 2.143", "O 3.373 -0.642 -1.039", "O 1.737 -2.044 0.732", "O 2.577 -0.895 3.060", "O 2.049 1.691 -0.218", "O 1.511 -1.304 -3.033", "H 0.695 0.935 -1.135", "H -1.554 -0.865 -2.761", "H -2.337 2.616 1.162", "H -1.085 3.475 -0.810", "H -3.439 2.714 -1.050", "H -5.212 -0.091 -0.441", "H -4.493 -0.043 1.848", "H -4.328 -2.073 0.577", "H 2.347 -1.588 0.104", "H 0.236 0.496 1.679", "H 1.481 0.471 2.589", "H 3.024 0.239 -0.783", "H 2.834 -0.894 -1.824", "H 0.872 -1.594 0.607", "H 2.297 -1.410 2.258", "H 2.254 -1.406 3.816", "H -1.363 -1.049 1.196", "H 2.246 2.633 -0.324", "H 1.684 1.581 0.700", "H 1.221 -2.210 -2.847", "H 0.882 -0.724 -2.524"], "intermediate 2": ["O 0.651 0.899 -1.644", "Si -0.832 0.474 -1.064", "O -1.311 -0.859 -1.887", "Ge -2.477 2.165 -1.400", "Ge -3.334 0.566 2.376", "O -0.632 0.160 0.553", "O 1.715 1.011 1.830", "O 0.462 -2.909 -1.678", "O 0.422 -2.428 1.095", "O 2.935 -1.383 1.034", "O 2.114 2.669 -0.281", "O 2.546 -1.181 -1.736", "H 1.162 1.619 -1.176", "H -0.724 -1.660 -1.869", "H -2.166 3.399 -0.529", "H -2.502 2.623 -2.874", "H -3.889 1.669 -1.032", "H -4.703 -0.131 1.935", "H -3.964 2.030 2.508", "H -3.488 0.206 3.926", "H 0.382 -2.797 0.187", "H 0.841 0.734 1.475", "H 2.284 0.230 1.650", "H 0.503 -3.660 -2.288", "H 1.304 -2.393 -1.800", "H -0.006 -1.549 1.000", "H 2.080 -1.875 1.145", "H 3.610 -1.906 1.492", "H -1.455 0.258 1.145", "H 1.667 3.512 -0.107", "H 2.046 2.157 0.567", "H 1.943 -0.404 -1.761", "H 2.817 -1.244 -0.793"], "saddle 3": ["O 0.640 0.925 -1.662", "Si -0.831 0.398 -1.092", "O -1.229 -0.897 -2.032", "Ge -2.512 2.050 -1.471", "Ge -3.046 0.723 2.409", "O -0.718 0.031 0.488", "O 1.458 0.944 1.867", "O 0.604 -2.921 -1.790", "O 0.319 -2.467 0.989", "O 2.818 -1.406 1.125", "O 1.978 2.701 -0.127", "O 2.603 -1.091 -1.656", "H 1.101 1.638 -1.145", "H -0.625 -1.681 -2.008", "H -2.197 3.347 -0.693", "H -2.625 2.435 -2.964", "H -3.910 1.578 -1.014", "H -4.465 0.096 2.127", "H -3.448 2.242 2.535", "H -2.893 0.360 3.937", "H 0.357 -2.840 0.084", "H 0.634 0.629 1.415", "H 2.080 0.198 1.736", "H 0.714 -3.637 -2.434", "H 1.425 -2.363 -1.841", "H -0.112 -1.585 0.856", "H 1.957 -1.902 1.162", "H 3.464 -1.951 1.599", "H -1.679 0.300 1.256", "H 1.496 3.522 0.052", "H 1.857 2.143 0.687", "H 1.973 -0.336 -1.699", "H 2.810 -1.181 -0.699"], "the products' complex": ["O 0.570 0.471 -0.462", "Si 1.273 -0.823 0.169", "O 2.035 -1.788 -0.940", "Ge 2.980 -0.175 1.720", "Ge -3.053 -1.987 -0.870", "O -1.374 1.645 0.942", "O -1.702 -0.548 2.477", "O 1.830 2.784 -0.221", "O 0.544 -2.186 -3.213", "O 0.383 3.624 1.938", "O -0.504 0.300 -2.848", "O 0.199 -1.821 0.950", "H -0.888 2.379 1.377", "H -1.918 -2.804 -1.507", "H 2.393 0.634 2.904", "H 4.060 0.736 1.082", "H 3.742 -1.367 2.352", "H -3.277 -2.455 0.578", "H -4.348 -2.203 -1.676", "H -2.692 -0.494 -0.879", "H -0.672 1.200 0.384", "H -2.544 -0.950 2.210", "H -1.661 0.312 1.976", "H 1.388 1.888 -0.343", "H 2.752 2.580 -0.004", "H 1.526 -1.994 -1.766", "H 0.091 -1.303 -3.168", "H 0.108 4.539 1.780", "H 0.969 3.396 1.171", "H -0.111 0.391 -1.922", "H -0.153 -2.829 -3.010", "H -0.484 -1.388 1.520", "H -1.460 0.237 -2.702"]}, "run_times": ["search by a learned potential (OrbMol-v2) plus a model of solvation (33 atoms): 966 s on 32 vCPUs (AMD EPYC).", "convergence of saddles, with the descents to their ends, by B3LYP-D4 in C-PCM water, in PySCF, 8 runs (33 atoms): 786 to 1,981 s each on 16 vCPUs (AMD EPYC, Intel Xeon).", "relaxation of the lowest candidates by B3LYP-D4 in C-PCM water, in PySCF, 5 runs (33 atoms): 94 to 829 s each on 16 vCPUs (AMD EPYC, Intel Xeon).", "vibrations by B3LYP-D4 in C-PCM water, in PySCF, 7 runs (33 atoms): 946 to 1,548 s each on 32 vCPUs (AMD EPYC, Intel Xeon).", "def2-TZVPD single points in PySCF, in four functionals in SMD water, and in ωB97M-V also in C-PCM and a vacuum, 10 runs (33 atoms): 800 to 1,329 s each on 8 vCPUs (AMD EPYC, Intel Xeon).", "search by a learned potential (OrbMol-v2) plus a model of solvation, 3 runs (11 to 20 atoms): 26 to 803 s each on 16 vCPUs (AMD EPYC, Intel Xeon).", "relaxation of the lowest candidates by B3LYP-D4 in C-PCM water, in PySCF, 5 runs (3 to 20 atoms): 17 to 267 s each on 4 vCPUs (AMD EPYC).", "vibrations by B3LYP-D4 in C-PCM water, in PySCF, 2 runs (13 to 20 atoms): 135 to 323 s each on 16 vCPUs (AMD EPYC).", "search by a learned potential (OrbMol-v2) plus a model of solvation, 2 runs (3 to 5 atoms): 10 to 15 s each on 4 vCPUs (AMD EPYC).", "vibrations by B3LYP-D4 in C-PCM water, in PySCF, 3 runs (3 to 11 atoms): 7 to 237 s each on 4 vCPUs (AMD EPYC, Intel Xeon).", "def2-TZVPD single points in PySCF, in four functionals in SMD water, and in ωB97M-V also in C-PCM and a vacuum, 5 runs (3 to 20 atoms): 18 to 290 s each on 4 vCPUs (AMD EPYC)."]}